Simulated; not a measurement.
{"formula": "K2Ti(O2)F4·H2O", "space_group": "P2_1/c", "property": "refractive index and optical absorption", "method": {"name": "r²SCAN by independent particles, moved to HSE06's gap, without excitons, local fields, phonons or spin–orbit coupling", "program": "dft", "known_error": "In our tests on 54 crystals with direct gaps over 1.2 eV, it missed the refractive index measured below the gap by 3% on average, while Abbe numbers were about a quarter too high, and absorption near the edge was often only half the measured."}, "notes": ["Local fields, which are strong in an O–O pair, would lower the index most along its bond, and can halve the birefringence.", "The onsets share the error of HSE06's gap. In our tests on 35 oxides of early transition metals to which it gave over 4 eV, HSE06's gap was always wider than the measured one, mostly an edge of absorption, by 1.0 eV on average.", "The remaining notes are on the crystal's structure and ground state.", "In a wide-gap oxide of Ti, V, Nb, Ta, Mo or W, the gap in r²SCAN is typically 0 to 15% below the measured edge of absorption, by our tests."], "values": {"refractive_index_at_long_wavelengths": 1.55, "electronic_permittivity": 2.4, "refractive_index_at_589_nm": 1.57, "refractive_index_at_589_nm_by_polarisation": {"nearly perpendicular to the bc plane": 1.52, "at 6° from c": 1.56, "along b": 1.62}, "birefringence_at_long_wavelengths": 0.088, "birefringence_at_589_nm": 0.102, "abbe_number": 41, "onset_of_direct_absorption_at_1_per_μm_eV": 4.52, "onset_above_band_gap_eV": 0.01, "onset_of_direct_absorption_at_10_per_μm_eV": 4.56, "direct_absorption_at_589_nm_per_μm": 0, "efficiency_of_an_ideal_solar_cell_0.5_μm_thick_by_direct_absorption_percent": 0.0}, "structure": {"cell": {"a": 5.976, "b": 14.224, "c": 8.445, "beta": 119.38}, "sites": [["K", "4e", 0.1932, 0.2124, 0.2887], ["K", "4e", 0.2367, 0.589, 0.7948], ["Ti", "4e", 0.4345, 0.598, 0.3664], ["O", "4e", 0.1634, 0.1318, 0.5924], ["O", "4e", 0.3319, 0.7181, 0.265], ["O", "4e", 0.3369, 0.7089, 0.4383], ["H", "4e", 0.0553, 0.0931, 0.4876], ["H", "4e", 0.2671, 0.0882, 0.6893], ["F", "4e", 0.0944, 0.5474, 0.2383], ["F", "4e", 0.2116, 0.1251, -0.0007], ["F", "4e", 0.4586, 0.5473, 0.5996], ["F", "4e", 0.4734, 0.5731, 0.1553]], "relaxed_in": "r²SCAN", "starting_structure": "a measured one from the Crystallography Open Database"}, "ground_state": {"method": "r²SCAN", "program": "dft", "energy_above_hull_meV_per_atom": 66, "magnetic_order": "none"}, "notes_on_the_results": {"notes": ["Every transition is moved up by 1.47 eV, which makes the least direct gap 4.52 eV, as in HSE06. That is also its band gap, to within 0.02 eV.", "The transition across r²SCAN's least direct gap, at Γ, is weak: its Kane energy 2|p|²/m is 0.12 eV, as a mean over polarisations. Several states lie at each end, and the Kane energy is summed over those at one end. No transition at that point up to 3.0 eV higher has a mean Kane energy of 1 eV. But absorption is strong just above that gap, so the transition across the least direct gap doesn't describe the edge.", "The polarisations' onsets lie close together: their spread, from where one reaches 1 per μm to where all do, is 0.02 eV.", "Up to 12 eV, the mean ε₂, smoothed by 0.1 eV, has 5 peaks, of which the lowest in energy and the most prominent are 1.5 at 4.7 eV, 3.7 at 7.8 eV, 3.7 at 10.4 eV and 2.5 at 11.0 eV."]}, "run_times": {"this_property": ["HSE06 single point with band energies (48 atoms, 12 k-points, bands at 7 k-points): 29 s on 32 vCPUs (AMD EPYC).", "r²SCAN single point with independent-particle optics (48 atoms, 30 k-points, 313 bands, k·p interpolation between the k-points): 74 s on 16 vCPUs (AMD EPYC).", "r²SCAN single point with independent-particle optics (48 atoms, 30 k-points, 1 k-point for the optics, 93 empty bands): 43 s on 16 vCPUs (AMD EPYC).", "Together these used 47 vCPU-minutes."]}}